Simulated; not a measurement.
{"formula": "La4FeZn3", "space_group": "P4/mmm", "property": "plasma frequency and Fermi velocity", "method": {"name": "r²SCAN", "program": "The DFT code and BoltzTraP2 26.3.1", "known_error": "In our tests on 28 metals, its plasma frequencies missed the measured ones by 13% in the median and were mostly too high, most of all in the magnets Fe and FeSn, at 1.7 and 2.6 times the measured."}, "notes": ["BoltzTraP2 interpolated the bands from 3240 irreducible k-points. The sums over the Fermi surface are at 300 K, without spin–orbit coupling. The plasma frequency is Drude's, unscreened. All electrons are taken to have one mean free path λ, which isn't calculated. Correlations that make electrons heavier are left out.", "These are the figures of the magnetic order that is given, and can change much with that order.", "The remaining notes are on the crystal's structure and ground state.", "r²SCAN puts the magnetic metals Cr, Fe and Co too low in energy beside many of their compounds, so one that has been made can seem unstable, most of all where that element is among its competing phases.", "r²SCAN can give a metal moments that are too large, or that the real one lacks, and can choose the wrong order."], "caution": "The crystal's structure or ground state is in some doubt; see the notes after the results.", "structure": {"cell": {"a": 3.734, "c": 14.947}, "sites": [["La", "2g", 0, 0, 0.1185], ["La", "2g", 0, 0, 0.3736], ["Fe", "1c", 0.5, 0.5, 0], ["Zn", "1d", 0.5, 0.5, 0.5], ["Zn", "2h", 0.5, 0.5, 0.2465]], "relaxed_in": "r²SCAN", "starting_structure": "a guess, made by putting other elements into a known structure and scaling its cell"}, "values": {"plasma_frequency_eV": 3.39, "rms_fermi_velocity_1e5_m_per_s": 3.59, "resistivity_times_mean_free_path_1e-16_ohm_m2": 17.4, "lowest_plasma_frequency_eV": 2.43, "highest_plasma_frequency_eV": 3.78, "resistivity_times_mean_free_path_along_best_axis_1e-16_ohm_m2": 14.1, "resistivity_times_mean_free_path_along_worst_axis_1e-16_ohm_m2": 32.9, "spin_polarisation_of_current_percent": 12}, "ground_state": {"method": "r²SCAN", "program": "dft", "energy_above_hull_meV_per_atom": 103, "magnetic_order": "ferromagnetic", "kind_of_order_is_decided_in_this_method": false}, "notes_on_the_results": {"notes": ["The plasma frequency is 3.78 eV in the ab plane and 2.43 along c, with a root mean square of 3.39.", "The resistivity times λ is 14.1 × 10⁻¹⁶ Ω m² in the ab plane and 32.9 along c, with a harmonic mean of 17.4.", "The mean plasma frequency is 2.54 eV for the majority spin and 2.24 eV for the minority spin, which add in squares. In these sums the two spins have 0.39 and 0.49 states per eV and atom, with root-mean-square velocities of 4.04 and 3.19 × 10⁵ m/s. With one relaxation time, the current's spin polarisation is 12%, in favour of the majority spin.", "The remaining notes are on the crystal's structure and ground state.", "The magnetic order is undecided, since the lowest states are too close to rank with confidence.", "In its magnetic order, a distortion strains the crystal by up to 0.3%, which is averaged out in the structure that is given.", "The search for the ground state has two passes, and its times and messages cover both. That descent is used where it ends clearly lower. The competing phases had no such descent, so a magnetic one may have a lower state too, which would raise the crystal against it.", "The filling of the orbitals can lower the symmetry, and so split sites and k-points that would be equivalent. The space group, polarity and names of k-points here are those of the structure with any slight distortion averaged out. To within 0.01 Å, the relaxed atoms themselves have the space group Cmmm."]}, "run_times": {"this_property": ["r²SCAN single point with band energies, 9 runs (8 atoms, 484 k-points, spin-polarised): from 2.5 min (bands at 89 k-points) to 5.8 min (bands at 320 k-points) on 4 vCPUs (Intel Xeon), summing to 39 min.", "r²SCAN single point with band energies, 4 runs (8 atoms, 484 k-points, bands at 810 k-points, spin-polarised): 89 s to 3.2 min each on 16 vCPUs (Intel Xeon), summing to 8.2 min.", "BoltzTraP2, band interpolation and Boltzmann transport, 4 runs (8 atoms, 18 bands): from 9 s (182 irreducible k-points) to 31 s (1,183 irreducible k-points) on 4 vCPUs, summing to 60 s.", "BoltzTraP2, band interpolation and Boltzmann transport (8 atoms, 18 bands, 3,240 irreducible k-points): 42 s on 32 vCPUs (AMD EPYC).", "Together these used 5.3 vCPU-hours."]}}